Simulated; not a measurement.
{"material": "amorphous Lu₁O₁.₂₉N₀.₁₄ on GaN", "family": "amorphous insulators on GaN and silicon carbide", "design": {"channel": "GaN", "host": "Lu", "guest": null, "share": 0.3, "nitrogen": 0.1}, "what": "one periodic stack of amorphous Lu₁O₁.₂₉N₀.₁₄ and GaN(0001), with two interfaces", "formula": "Ga120Lu43H18N127O63", "method": "Quenched from the melt with the learned potential PET-MAD, and partly relaxed in r²SCAN with the channel's inner planes held. The barriers use this stack's line-up, HSE06 edges for the channel, and dielectric-dependent PBE0 edges for the vibrating glass. The channel is two mirrored halves, whose backs are capped with hydrogen and face each other across a gap.", "check_against_measurements": {"summary": "Barriers for holes were compared with 18 photoemission values from three groups, mostly of simple oxides on GaN. A change of insulator within one group's values was 0.63 eV off, against 1.03 eV for predicting no change, but among the metal oxides alone it was hardly better than predicting no change. Barriers for electrons failed the same check (1.6 eV off, no better than no change), and oxynitrides, the interface's own dipole and the other properties are unchecked.", "properties": {"barrier for holes": {"bar": "missed, with an error in a change of 0.63 eV, where 0.5 was allowed and predicting no change gives 1.03", "least_change_taken_as_resolved": "0.65 eV"}}, "failed": {"barrier for electrons": "an error in a change of 1.63 eV, against a bar of 0.50 and 1.60 for predicting no change"}}, "known_limit": "Against 12 measured cases on GaN and SiC, ten of this method's conduction edges were within about 0.8 eV, as often high as low. MgO's was about 3 eV too low, and that of an oxide of Al and Ti 1.5 eV too high. So a change in the barrier for electrons between insulators was no better than predicting none.", "caveats": ["By our own rule, a cell is partly crystallised if its cations' strongest Bragg peak is over half a perfect crystal's. Glassy ones have 0.15 to 0.4 of it, and some lie between.", "The hybrid's gaps of these glasses can miss those of real films by about 2 eV either way. Silica's is 9.9 eV against a measured 8.9 (Afanas'ev and Stesmans, 2000), and MgO's barriers on GaN are 2.3 eV for holes and 0.1 for electrons, against a measured 1.2 and 2.8 (Supardan and colleagues, 2019)."], "quench_ps": 13.8, "partly_crystallised": false, "strongest_bragg_peak_of_the_cations": 0.226, "barriers_ev": {"electrons": 0.984, "holes": 0.039}, "r2scan_gap_at_one_k_point_ev": 0.95, "largest_force_left_ev_angstrom": 0.589, "structure_from_learned_potential": {"lattice_angstrom": [[9.567, 5.524, 0.0], [-9.567, 5.524, 0.0], [0.0, 0.0, 45.182]], "sites_fractional": [["Ga", 0.9968, 0.5056, 0.6236], ["Ga", 0.1661, 0.8426, 0.6223], ["Ga", 0.9926, 0.0092, 0.6177], ["Ga", 0.1693, 0.3372, 0.6231], ["Ga", 0.3272, 0.6685, 0.6197], ["Ga", 0.3325, 0.1709, 0.6241], ["Ga", 0.5012, 0.5058, 0.6215], ["Ga", 0.6615, 0.8288, 0.6216], ["Ga", 0.5083, 0.0004, 0.6238], ["Ga", 0.662, 0.3356, 0.6121], ["Ga", 0.8366, 0.6741, 0.62], ["Ga", 0.835, 0.1848, 0.6185], ["N", 0.1597, 0.6723, 0.6076], ["N", 0.339, 0.0048, 0.6091], ["N", 0.1681, 0.172, 0.6069], ["N", 0.3343, 0.5036, 0.6071], ["N", 0.4975, 0.8329, 0.6066], ["N", 0.4953, 0.3361, 0.6067], ["N", 0.6678, 0.6679, 0.6061], ["N", 0.8222, 0.0062, 0.6063], ["N", 0.6619, 0.1689, 0.6052], ["N", 0.8323, 0.5026, 0.6068], ["N", 0.0012, 0.8428, 0.6066], ["N", 0.0068, 0.3455, 0.6072], ["Ga", 0.1656, 0.6677, 0.564], ["Ga", 0.3346, 0.0007, 0.5649], ["Ga", 0.1677, 0.1683, 0.5638], ["Ga", 0.3332, 0.5002, 0.5639], ["Ga", 0.4999, 0.8335, 0.5637], ["Ga", 0.4966, 0.3333, 0.5627], ["Ga", 0.6665, 0.6669, 0.5633], ["Ga", 0.8309, 1.0, 0.5631], ["Ga", 0.6652, 0.1643, 0.562], ["Ga", 0.8359, 0.5022, 0.5626], ["Ga", 0.0012, 0.8348, 0.5633], ["Ga", 0.0024, 0.3358, 0.5638], ["N", 0.0, 0.5, 0.5493], ["N", 0.1667, 0.8333, 0.5493], ["N", 0.0, 0.0, 0.5493], ["N", 0.1667, 0.3333, 0.5493], ["N", 0.3333, 0.6667, 0.5493], ["N", 0.3333, 0.1667, 0.5493], ["N", 0.5, 0.5, 0.5493], ["N", 0.6667, 0.8333, 0.5493], ["N", 0.5, 0.0, 0.5493], ["N", 0.6667, 0.3333, 0.5493], ["N", 0.8333, 0.6667, 0.5493], ["N", 0.8333, 0.1667, 0.5493], ["Ga", 0.0, 0.5, 0.506], ["Ga", 0.1667, 0.8333, 0.506], ["Ga", 0.0, 0.0, 0.506], ["Ga", 0.1667, 0.3333, 0.506], ["Ga", 0.3333, 0.6667, 0.506], ["Ga", 0.3333, 0.1667, 0.506], ["Ga", 0.5, 0.5, 0.506], ["Ga", 0.6667, 0.8333, 0.506], ["Ga", 0.5, 0.0, 0.506], ["Ga", 0.6667, 0.3333, 0.506], ["Ga", 0.8333, 0.6667, 0.506], ["Ga", 0.8333, 0.1667, 0.506], ["N", 0.1667, 0.6667, 0.4919], ["N", 0.3333, 1.0, 0.4919], ["N", 0.1667, 0.1667, 0.4919], ["N", 0.3333, 0.5, 0.4919], ["N", 0.5, 0.8333, 0.4919], ["N", 0.5, 0.3333, 0.4919], ["N", 0.6667, 0.6667, 0.4919], ["N", 0.8333, 1.0, 0.4919], ["N", 0.6667, 0.1667, 0.4919], ["N", 0.8333, 0.5, 0.4919], ["N", 0.0, 0.8333, 0.4919], ["N", 1.0, 0.3333, 0.4919], ["Ga", 0.1667, 0.6667, 0.4485], ["Ga", 0.3333, 1.0, 0.4485], ["Ga", 0.1667, 0.1667, 0.4485], ["Ga", 0.3333, 0.5, 0.4485], ["Ga", 0.5, 0.8333, 0.4485], ["Ga", 0.5, 0.3333, 0.4485], ["Ga", 0.6667, 0.6667, 0.4485], ["Ga", 0.8333, 1.0, 0.4485], ["Ga", 0.6667, 0.1667, 0.4485], ["Ga", 0.8333, 0.5, 0.4485], ["Ga", 0.0, 0.8333, 0.4485], ["Ga", 1.0, 0.3333, 0.4485], ["N", 0.0, 0.5, 0.4344], ["N", 0.1667, 0.8333, 0.4344], ["N", 0.0, 0.0, 0.4344], ["N", 0.1667, 0.3333, 0.4344], ["N", 0.3333, 0.6667, 0.4344], ["N", 0.3333, 0.1667, 0.4344], ["N", 0.5, 0.5, 0.4344], ["N", 0.6667, 0.8333, 0.4344], ["N", 0.5, 0.0, 0.4344], ["N", 0.6667, 0.3333, 0.4344], ["N", 0.8333, 0.6667, 0.4344], ["N", 0.8333, 0.1667, 0.4344], ["Ga", 0.0, 0.5, 0.3911], ["Ga", 0.1667, 0.8333, 0.3911], ["Ga", 0.0, 0.0, 0.3911], ["Ga", 0.1667, 0.3333, 0.3911], ["Ga", 0.3333, 0.6667, 0.3911], ["Ga", 0.3333, 0.1667, 0.3911], ["Ga", 0.5, 0.5, 0.3911], ["Ga", 0.6667, 0.8333, 0.3911], ["Ga", 0.5, 0.0, 0.3911], ["Ga", 0.6667, 0.3333, 0.3911], ["Ga", 0.8333, 0.6667, 0.3911], ["Ga", 0.8333, 0.1667, 0.3911], ["N", 0.1667, 0.6667, 0.3769], ["N", 0.3333, 1.0, 0.3769], ["N", 0.1667, 0.1667, 0.3769], ["N", 0.3333, 0.5, 0.3769], ["N", 0.5, 0.8333, 0.3769], ["N", 0.5, 0.3333, 0.3769], ["N", 0.6667, 0.6667, 0.3769], ["N", 0.8333, 1.0, 0.3769], ["N", 0.6667, 0.1667, 0.3769], ["N", 0.8333, 0.5, 0.3769], ["N", 0.0, 0.8333, 0.3769], ["N", 1.0, 0.3333, 0.3769], ["H", 0.3333, 1.0, 0.3543], ["H", 0.1667, 0.1667, 0.3543], ["H", 0.3333, 0.5, 0.3543], ["H", 0.5, 0.8333, 0.3543], ["H", 0.6667, 0.6667, 0.3543], ["H", 0.6667, 0.1667, 0.3543], ["H", 0.8333, 0.5, 0.3543], ["H", 0.0, 0.8333, 0.3543], ["H", 1.0, 0.3333, 0.3543], ["Ga", 0.0105, 0.5064, 0.9999], ["Ga", 0.1692, 0.8363, 0.0019], ["Ga", 0.0048, 0.0007, 0.0011], ["Ga", 0.1645, 0.3316, 0.9982], ["Ga", 0.3447, 0.6702, 0.0019], ["Ga", 0.34, 0.1712, 0.0082], ["Ga", 0.4981, 0.4915, 0.9978], ["Ga", 0.6766, 0.8376, 0.0001], ["Ga", 0.5032, 0.9999, 0.9982], ["Ga", 0.6729, 0.336, 0.0084], ["Ga", 0.8354, 0.6694, 0.0013], ["Ga", 0.8335, 0.1732, 0.9954], ["N", 0.1764, 0.6726, 0.015], ["N", 0.339, 0.003, 0.0147], ["N", 0.1716, 0.1704, 0.0145], ["N", 0.3329, 0.4962, 0.0136], ["N", 0.509, 0.8396, 0.0145], ["N", 0.5066, 0.335, 0.0173], ["N", 0.6635, 0.6624, 0.0138], ["N", 0.8415, 0.0097, 0.0137], ["N", 0.6673, 0.1659, 0.0143], ["N", 0.8404, 0.5031, 0.0145], ["N", 0.0021, 0.8346, 0.0157], ["N", 0.001, 0.3343, 0.0134], ["Ga", 0.1681, 0.6669, 0.0578], ["Ga", 0.3345, 0.9986, 0.0584], ["Ga", 0.1652, 0.1675, 0.0584], ["Ga", 0.3329, 0.4989, 0.0569], ["Ga", 0.5015, 0.8341, 0.0575], ["Ga", 0.501, 0.3355, 0.0602], ["Ga", 0.6655, 0.6662, 0.057], ["Ga", 0.834, 0.0018, 0.0568], ["Ga", 0.6672, 0.1641, 0.0579], ["Ga", 0.8366, 0.5025, 0.0586], ["Ga", 0.0001, 0.8337, 0.0582], ["Ga", 0.9996, 0.3326, 0.0566], ["N", 0.0, 0.5, 0.0716], ["N", 0.1667, 0.8333, 0.0716], ["N", 0.0, 0.0, 0.0716], ["N", 0.1667, 0.3333, 0.0716], ["N", 0.3333, 0.6667, 0.0716], ["N", 0.3333, 0.1667, 0.0716], ["N", 0.5, 0.5, 0.0716], ["N", 0.6667, 0.8333, 0.0716], ["N", 0.5, 0.0, 0.0716], ["N", 0.6667, 0.3333, 0.0716], ["N", 0.8333, 0.6667, 0.0716], ["N", 0.8333, 0.1667, 0.0716], ["Ga", 0.0, 0.5, 0.115], ["Ga", 0.1667, 0.8333, 0.115], ["Ga", 0.0, 0.0, 0.115], ["Ga", 0.1667, 0.3333, 0.115], ["Ga", 0.3333, 0.6667, 0.115], ["Ga", 0.3333, 0.1667, 0.115], ["Ga", 0.5, 0.5, 0.115], ["Ga", 0.6667, 0.8333, 0.115], ["Ga", 0.5, 0.0, 0.115], ["Ga", 0.6667, 0.3333, 0.115], ["Ga", 0.8333, 0.6667, 0.115], ["Ga", 0.8333, 0.1667, 0.115], ["N", 0.1667, 0.6667, 0.1291], ["N", 0.3333, 1.0, 0.1291], ["N", 0.1667, 0.1667, 0.1291], ["N", 0.3333, 0.5, 0.1291], ["N", 0.5, 0.8333, 0.1291], ["N", 0.5, 0.3333, 0.1291], ["N", 0.6667, 0.6667, 0.1291], ["N", 0.8333, 1.0, 0.1291], ["N", 0.6667, 0.1667, 0.1291], ["N", 0.8333, 0.5, 0.1291], ["N", 0.0, 0.8333, 0.1291], ["N", 1.0, 0.3333, 0.1291], ["Ga", 0.1667, 0.6667, 0.1724], ["Ga", 0.3333, 1.0, 0.1724], ["Ga", 0.1667, 0.1667, 0.1724], ["Ga", 0.3333, 0.5, 0.1724], ["Ga", 0.5, 0.8333, 0.1724], ["Ga", 0.5, 0.3333, 0.1724], ["Ga", 0.6667, 0.6667, 0.1724], ["Ga", 0.8333, 1.0, 0.1724], ["Ga", 0.6667, 0.1667, 0.1724], ["Ga", 0.8333, 0.5, 0.1724], ["Ga", 0.0, 0.8333, 0.1724], ["Ga", 1.0, 0.3333, 0.1724], ["N", 0.0, 0.5, 0.1866], ["N", 0.1667, 0.8333, 0.1866], ["N", 0.0, 0.0, 0.1866], ["N", 0.1667, 0.3333, 0.1866], ["N", 0.3333, 0.6667, 0.1866], ["N", 0.3333, 0.1667, 0.1866], ["N", 0.5, 0.5, 0.1866], ["N", 0.6667, 0.8333, 0.1866], ["N", 0.5, 0.0, 0.1866], ["N", 0.6667, 0.3333, 0.1866], ["N", 0.8333, 0.6667, 0.1866], ["N", 0.8333, 0.1667, 0.1866], ["Ga", 0.0, 0.5, 0.2299], ["Ga", 0.1667, 0.8333, 0.2299], ["Ga", 0.0, 0.0, 0.2299], ["Ga", 0.1667, 0.3333, 0.2299], ["Ga", 0.3333, 0.6667, 0.2299], ["Ga", 0.3333, 0.1667, 0.2299], ["Ga", 0.5, 0.5, 0.2299], ["Ga", 0.6667, 0.8333, 0.2299], ["Ga", 0.5, 0.0, 0.2299], ["Ga", 0.6667, 0.3333, 0.2299], ["Ga", 0.8333, 0.6667, 0.2299], ["Ga", 0.8333, 0.1667, 0.2299], ["N", 0.1667, 0.6667, 0.2441], ["N", 0.3333, 1.0, 0.2441], ["N", 0.1667, 0.1667, 0.2441], ["N", 0.3333, 0.5, 0.2441], ["N", 0.5, 0.8333, 0.2441], ["N", 0.5, 0.3333, 0.2441], ["N", 0.6667, 0.6667, 0.2441], ["N", 0.8333, 1.0, 0.2441], ["N", 0.6667, 0.1667, 0.2441], ["N", 0.8333, 0.5, 0.2441], ["N", 0.0, 0.8333, 0.2441], ["N", 1.0, 0.3333, 0.2441], ["H", 0.3333, 1.0, 0.2667], ["H", 0.1667, 0.1667, 0.2667], ["H", 0.3333, 0.5, 0.2667], ["H", 0.5, 0.8333, 0.2667], ["H", 0.6667, 0.6667, 0.2667], ["H", 0.6667, 0.1667, 0.2667], ["H", 0.8333, 0.5, 0.2667], ["H", 0.0, 0.8333, 0.2667], ["H", 1.0, 0.3333, 0.2667], ["O", 0.4686, 0.0205, 0.7783], ["O", 0.2885, 0.3224, 0.9015], ["Lu", 0.1524, 0.5078, 0.8069], ["Lu", 0.3699, 0.0164, 0.6816], ["O", 0.9556, 0.5204, 0.8375], ["Lu", 0.3377, 0.488, 0.9358], ["Lu", 0.223, 0.7068, 0.9384], ["O", 0.7909, 0.4815, 0.7835], ["O", 0.0099, 0.0923, 0.7679], ["O", 0.7124, 0.9589, 0.7809], ["N", 0.6615, 0.8108, 0.6636], ["Lu", 0.9163, 0.1325, 0.8052], ["O", 0.8148, 0.6792, 0.8419], ["O", 0.8223, 0.2241, 0.6584], ["O", 0.816, 0.7445, 0.7826], ["O", 0.8451, 0.671, 0.9614], ["O", 0.3286, 0.187, 0.7832], ["O", 0.5191, 0.5032, 0.6624], ["O", 0.0481, 0.5343, 0.9606], ["Lu", 0.5321, 0.9194, 0.8108], ["O", 0.1893, 0.5265, 0.9099], ["O", 0.7133, 0.8565, 0.9605], ["O", 0.9484, 0.1966, 0.8969], ["O", 0.0725, 0.0216, 0.9044], ["O", 0.4142, 0.9687, 0.842], ["Lu", 0.6918, 0.6588, 0.6848], ["O", 0.8485, 0.7025, 0.9017], ["Lu", 0.7801, 0.3402, 0.8166], ["Lu", 0.1077, 0.6055, 0.8748], ["Lu", 0.3661, 0.9574, 0.8864], ["O", 0.1791, 0.8488, 0.9617], ["O", 0.9279, 0.03, 0.8468], ["O", 0.6378, 0.4064, 0.9086], ["Lu", 0.4277, 0.6127, 0.7533], ["Lu", 0.6308, 0.0279, 0.7448], ["O", 0.503, 0.3874, 0.7287], ["O", 0.6017, 0.8161, 0.8437], ["Lu", 0.7862, 0.0301, 0.6741], ["Lu", 0.9725, 0.7064, 0.8057], ["Lu", 0.799, 0.3377, 0.6936], ["O", 0.7402, 0.1336, 0.8281], ["O", 0.748, 0.9132, 0.9036], ["Lu", 0.6549, 0.6795, 0.8179], ["Lu", 0.2861, 0.022, 0.8169], ["O", 0.1356, 0.6565, 0.7216], ["Lu", 0.5642, 0.8606, 0.9306], ["Lu", 0.1517, 0.5041, 0.6872], ["O", 0.6389, 0.3468, 0.8477], ["N", 0.6798, 0.238, 0.7339], ["Lu", 0.4647, 0.3225, 0.8748], ["Lu", 0.9875, 0.3671, 0.9286], ["Lu", 0.7929, 0.515, 0.874], ["Lu", 0.9355, 0.4729, 0.7514], ["Lu", 0.6662, 0.5849, 0.9329], ["Lu", 0.7558, 0.0498, 0.8705], ["Lu", 0.3589, 0.3575, 0.6912], ["Lu", 0.2706, 0.8017, 0.7563], ["Lu", 0.1161, 0.2063, 0.8687], ["O", 0.9803, 0.3588, 0.7174], ["Lu", 0.0105, 0.8222, 0.934], ["N", 0.8144, 0.1894, 0.9543], ["Lu", 0.3412, 0.3558, 0.8089], ["O", 0.3043, 0.6668, 0.6604], ["O", 0.3983, 0.1393, 0.9117], ["O", 0.2928, 0.4878, 0.7184], ["Lu", 0.4785, 0.2009, 0.7487], ["O", 0.1861, 0.3541, 0.6637], ["O", 0.0389, 0.0087, 0.9606], ["O", 0.1513, 0.306, 0.9567], ["O", 0.9676, 0.0404, 0.6571], ["O", 0.1025, 0.8589, 0.8415], ["O", 0.8261, 0.538, 0.7177], ["Lu", 0.8278, 0.8885, 0.7473], ["O", 0.3883, 0.789, 0.9012], ["O", 0.3751, 0.7217, 0.7875], ["O", 0.9828, 0.5159, 0.6651], ["O", 0.1654, 0.8711, 0.6646], ["O", 0.526, 0.5325, 0.7852], ["O", 0.1552, 0.8853, 0.7823], ["O", 0.1468, 0.7856, 0.9024], ["O", 0.0866, 0.6242, 0.7808], ["O", 0.5034, 0.0024, 0.9576], ["O", 0.5211, 0.6368, 0.9127], ["O", 0.1252, 0.3045, 0.8278], ["Lu", 0.8906, 0.0472, 0.9349], ["O", 0.4558, 0.8215, 0.7302], ["Lu", 0.9462, 0.8642, 0.8676], ["Lu", 0.0073, 0.7064, 0.6939], ["N", 0.99, 0.8766, 0.7193], ["O", 0.479, 0.5024, 0.8476], ["O", 0.2473, 0.4302, 0.7764], ["O", 0.6415, 0.6953, 0.7301], ["N", 0.5392, 0.9947, 0.666], ["Lu", 0.6096, 0.1946, 0.9307], ["Lu", 0.1043, 0.2959, 0.7431], ["Lu", 0.2413, 0.1689, 0.9342], ["O", 0.1845, 0.189, 0.7186], ["O", 0.8571, 0.6805, 0.6601], ["O", 0.2938, 0.1881, 0.846], ["O", 0.3795, 0.6812, 0.961], ["N", 0.3318, 0.173, 0.6659], ["N", 0.4731, 0.4205, 0.9591], ["Lu", 0.4799, 0.7924, 0.6843], ["O", 0.7857, 0.0195, 0.7191], ["Lu", 0.1091, 0.0349, 0.6838], ["O", 0.9485, 0.329, 0.7849], ["Lu", 0.4393, 0.6562, 0.8703], ["Lu", 0.6833, 0.5432, 0.7526], ["Lu", 0.1487, 0.0243, 0.751], ["O", 0.2557, 0.6018, 0.847], ["O", 0.5985, 0.0598, 0.8984], ["O", 0.3232, 0.0149, 0.7271], ["O", 0.9193, 0.4581, 0.8974]]}, "structure_after_r2scan": {"lattice_angstrom": [[9.567, 5.524, 0.0], [-9.567, 5.524, 0.0], [0.0, 0.0, 45.182]], "sites_fractional": [["Ga", 0.9966, 0.5023, 0.6226], ["Ga", 0.1675, 0.8398, 0.6236], ["Ga", 0.9929, 0.0039, 0.6186], ["Ga", 0.1677, 0.3323, 0.6228], ["Ga", 0.3252, 0.6631, 0.6189], ["Ga", 0.3331, 0.1655, 0.6248], ["Ga", 0.4991, 0.5009, 0.6211], ["Ga", 0.6593, 0.8255, 0.6215], ["Ga", 0.5003, 0.9935, 0.6229], ["Ga", 0.6614, 0.3321, 0.6121], ["Ga", 0.8354, 0.6701, 0.6199], ["Ga", 0.8327, 0.1783, 0.6183], ["N", 0.1593, 0.6698, 0.6073], ["N", 0.3353, 0.0008, 0.608], ["N", 0.1673, 0.1673, 0.6072], ["N", 0.3324, 0.4985, 0.6067], ["N", 0.4952, 0.8272, 0.6058], ["N", 0.4946, 0.3326, 0.6065], ["N", 0.6666, 0.6642, 0.606], ["N", 0.8235, 0.0024, 0.6064], ["N", 0.6606, 0.1651, 0.6051], ["N", 0.8314, 0.4995, 0.6063], ["N", 0.0007, 0.8383, 0.6068], ["N", 0.005, 0.3407, 0.6069], ["Ga", 0.1656, 0.668, 0.5641], ["Ga", 0.3335, 0.0, 0.565], ["Ga", 0.1677, 0.1676, 0.5643], ["Ga", 0.333, 0.4996, 0.5638], ["Ga", 0.4997, 0.8328, 0.5635], ["Ga", 0.4963, 0.3328, 0.563], ["Ga", 0.6664, 0.6666, 0.5635], ["Ga", 0.8313, 0.9995, 0.5635], ["Ga", 0.665, 0.1638, 0.5623], ["Ga", 0.8354, 0.5018, 0.5627], ["Ga", 0.0015, 0.8346, 0.5638], ["Ga", 0.0023, 0.3354, 0.5639], ["N", 0.0, 0.5, 0.5493], ["N", 0.1667, 0.8333, 0.5493], ["N", 0.0, 0.0, 0.5493], ["N", 0.1667, 0.3333, 0.5493], ["N", 0.3333, 0.6667, 0.5493], ["N", 0.3333, 0.1667, 0.5493], ["N", 0.5, 0.5, 0.5493], ["N", 0.6667, 0.8333, 0.5493], ["N", 0.5, 0.0, 0.5493], ["N", 0.6667, 0.3333, 0.5493], ["N", 0.8333, 0.6667, 0.5493], ["N", 0.8333, 0.1667, 0.5493], ["Ga", 0.0, 0.5, 0.506], ["Ga", 0.1667, 0.8333, 0.506], ["Ga", 0.0, 0.0, 0.506], ["Ga", 0.1667, 0.3333, 0.506], ["Ga", 0.3333, 0.6667, 0.506], ["Ga", 0.3333, 0.1667, 0.506], ["Ga", 0.5, 0.5, 0.506], ["Ga", 0.6667, 0.8333, 0.506], ["Ga", 0.5, 0.0, 0.506], ["Ga", 0.6667, 0.3333, 0.506], ["Ga", 0.8333, 0.6667, 0.506], ["Ga", 0.8333, 0.1667, 0.506], ["N", 0.1667, 0.6667, 0.4919], ["N", 0.3333, 1.0, 0.4919], ["N", 0.1667, 0.1667, 0.4919], ["N", 0.3333, 0.5, 0.4919], ["N", 0.5, 0.8333, 0.4919], ["N", 0.5, 0.3333, 0.4919], ["N", 0.6667, 0.6667, 0.4919], ["N", 0.8333, 1.0, 0.4919], ["N", 0.6667, 0.1667, 0.4919], ["N", 0.8333, 0.5, 0.4919], ["N", 0.0, 0.8333, 0.4919], ["N", 1.0, 0.3333, 0.4919], ["Ga", 0.1667, 0.6667, 0.4485], ["Ga", 0.3333, 1.0, 0.4485], ["Ga", 0.1667, 0.1667, 0.4485], ["Ga", 0.3333, 0.5, 0.4485], ["Ga", 0.5, 0.8333, 0.4485], ["Ga", 0.5, 0.3333, 0.4485], ["Ga", 0.6667, 0.6667, 0.4485], ["Ga", 0.8333, 1.0, 0.4485], ["Ga", 0.6667, 0.1667, 0.4485], ["Ga", 0.8333, 0.5, 0.4485], ["Ga", 0.0, 0.8333, 0.4485], ["Ga", 1.0, 0.3333, 0.4485], ["N", 0.0, 0.5, 0.4344], ["N", 0.1667, 0.8333, 0.4344], ["N", 0.0, 0.0, 0.4344], ["N", 0.1667, 0.3333, 0.4344], ["N", 0.3333, 0.6667, 0.4344], ["N", 0.3333, 0.1667, 0.4344], ["N", 0.5, 0.5, 0.4344], ["N", 0.6667, 0.8333, 0.4344], ["N", 0.5, 0.0, 0.4344], ["N", 0.6667, 0.3333, 0.4344], ["N", 0.8333, 0.6667, 0.4344], ["N", 0.8333, 0.1667, 0.4344], ["Ga", 0.0, 0.5, 0.3911], ["Ga", 0.1667, 0.8333, 0.3911], ["Ga", 0.0, 0.0, 0.3911], ["Ga", 0.1667, 0.3333, 0.3911], ["Ga", 0.3333, 0.6667, 0.3911], ["Ga", 0.3333, 0.1667, 0.3911], ["Ga", 0.5, 0.5, 0.3911], ["Ga", 0.6667, 0.8333, 0.3911], ["Ga", 0.5, 0.0, 0.3911], ["Ga", 0.6667, 0.3333, 0.3911], ["Ga", 0.8333, 0.6667, 0.3911], ["Ga", 0.8333, 0.1667, 0.3911], ["N", 0.1667, 0.6667, 0.3769], ["N", 0.3333, 1.0, 0.3769], ["N", 0.1667, 0.1667, 0.3769], ["N", 0.3333, 0.5, 0.3769], ["N", 0.5, 0.8333, 0.3769], ["N", 0.5, 0.3333, 0.3769], ["N", 0.6667, 0.6667, 0.3769], ["N", 0.8333, 1.0, 0.3769], ["N", 0.6667, 0.1667, 0.3769], ["N", 0.8333, 0.5, 0.3769], ["N", 0.0, 0.8333, 0.3769], ["N", 1.0, 0.3333, 0.3769], ["H", 0.3333, 1.0, 0.3543], ["H", 0.1667, 0.1667, 0.3543], ["H", 0.3333, 0.5, 0.3543], ["H", 0.5, 0.8333, 0.3543], ["H", 0.6667, 0.6667, 0.3543], ["H", 0.6667, 0.1667, 0.3543], ["H", 0.8333, 0.5, 0.3543], ["H", 0.0, 0.8333, 0.3543], ["H", 1.0, 0.3333, 0.3543], ["Ga", 0.0088, 0.5046, 0.9995], ["Ga", 0.1684, 0.8357, 0.0014], ["Ga", 0.0037, 0.9986, 0.001], ["Ga", 0.1604, 0.3273, 0.998], ["Ga", 0.3436, 0.667, 0.0016], ["Ga", 0.3423, 0.1757, 0.0054], ["Ga", 0.4948, 0.4869, 0.9979], ["Ga", 0.6752, 0.8359, 0.0], ["Ga", 0.4998, 0.9962, 0.9978], ["Ga", 0.6717, 0.3348, 0.008], ["Ga", 0.8328, 0.6664, 0.0011], ["Ga", 0.8296, 0.1709, 0.9948], ["N", 0.1757, 0.6713, 0.0146], ["N", 0.3377, 0.0042, 0.014], ["N", 0.1709, 0.1682, 0.0144], ["N", 0.3302, 0.4928, 0.0137], ["N", 0.5073, 0.8368, 0.0144], ["N", 0.5072, 0.3352, 0.0179], ["N", 0.6616, 0.6607, 0.0137], ["N", 0.8403, 0.008, 0.0136], ["N", 0.6642, 0.1635, 0.014], ["N", 0.8399, 0.5016, 0.0146], ["N", 0.0002, 0.8318, 0.0155], ["N", 0.9982, 0.3323, 0.0132], ["Ga", 0.1681, 0.6669, 0.0574], ["Ga", 0.3345, 0.9998, 0.0577], ["Ga", 0.1659, 0.1674, 0.0579], ["Ga", 0.3324, 0.4984, 0.0568], ["Ga", 0.5013, 0.834, 0.0572], ["Ga", 0.5006, 0.3349, 0.06], ["Ga", 0.665, 0.6658, 0.0568], ["Ga", 0.8341, 0.0019, 0.0566], ["Ga", 0.6667, 0.1638, 0.0576], ["Ga", 0.8363, 0.5021, 0.0583], ["Ga", 0.9999, 0.8335, 0.058], ["Ga", 0.9993, 0.3324, 0.0563], ["N", 0.0, 0.5, 0.0716], ["N", 0.1667, 0.8333, 0.0716], ["N", 0.0, 0.0, 0.0716], ["N", 0.1667, 0.3333, 0.0716], ["N", 0.3333, 0.6667, 0.0716], ["N", 0.3333, 0.1667, 0.0716], ["N", 0.5, 0.5, 0.0716], ["N", 0.6667, 0.8333, 0.0716], ["N", 0.5, 0.0, 0.0716], ["N", 0.6667, 0.3333, 0.0716], ["N", 0.8333, 0.6667, 0.0716], ["N", 0.8333, 0.1667, 0.0716], ["Ga", 0.0, 0.5, 0.115], ["Ga", 0.1667, 0.8333, 0.115], ["Ga", 0.0, 0.0, 0.115], ["Ga", 0.1667, 0.3333, 0.115], ["Ga", 0.3333, 0.6667, 0.115], ["Ga", 0.3333, 0.1667, 0.115], ["Ga", 0.5, 0.5, 0.115], ["Ga", 0.6667, 0.8333, 0.115], ["Ga", 0.5, 0.0, 0.115], ["Ga", 0.6667, 0.3333, 0.115], ["Ga", 0.8333, 0.6667, 0.115], ["Ga", 0.8333, 0.1667, 0.115], ["N", 0.1667, 0.6667, 0.1291], ["N", 0.3333, 1.0, 0.1291], ["N", 0.1667, 0.1667, 0.1291], ["N", 0.3333, 0.5, 0.1291], ["N", 0.5, 0.8333, 0.1291], ["N", 0.5, 0.3333, 0.1291], ["N", 0.6667, 0.6667, 0.1291], ["N", 0.8333, 1.0, 0.1291], ["N", 0.6667, 0.1667, 0.1291], ["N", 0.8333, 0.5, 0.1291], ["N", 0.0, 0.8333, 0.1291], ["N", 1.0, 0.3333, 0.1291], ["Ga", 0.1667, 0.6667, 0.1724], ["Ga", 0.3333, 1.0, 0.1724], ["Ga", 0.1667, 0.1667, 0.1724], ["Ga", 0.3333, 0.5, 0.1724], ["Ga", 0.5, 0.8333, 0.1724], ["Ga", 0.5, 0.3333, 0.1724], ["Ga", 0.6667, 0.6667, 0.1724], ["Ga", 0.8333, 1.0, 0.1724], ["Ga", 0.6667, 0.1667, 0.1724], ["Ga", 0.8333, 0.5, 0.1724], ["Ga", 0.0, 0.8333, 0.1724], ["Ga", 1.0, 0.3333, 0.1724], ["N", 0.0, 0.5, 0.1866], ["N", 0.1667, 0.8333, 0.1866], ["N", 0.0, 0.0, 0.1866], ["N", 0.1667, 0.3333, 0.1866], ["N", 0.3333, 0.6667, 0.1866], ["N", 0.3333, 0.1667, 0.1866], ["N", 0.5, 0.5, 0.1866], ["N", 0.6667, 0.8333, 0.1866], ["N", 0.5, 0.0, 0.1866], ["N", 0.6667, 0.3333, 0.1866], ["N", 0.8333, 0.6667, 0.1866], ["N", 0.8333, 0.1667, 0.1866], ["Ga", 0.0, 0.5, 0.2299], ["Ga", 0.1667, 0.8333, 0.2299], ["Ga", 0.0, 0.0, 0.2299], ["Ga", 0.1667, 0.3333, 0.2299], ["Ga", 0.3333, 0.6667, 0.2299], ["Ga", 0.3333, 0.1667, 0.2299], ["Ga", 0.5, 0.5, 0.2299], ["Ga", 0.6667, 0.8333, 0.2299], ["Ga", 0.5, 0.0, 0.2299], ["Ga", 0.6667, 0.3333, 0.2299], ["Ga", 0.8333, 0.6667, 0.2299], ["Ga", 0.8333, 0.1667, 0.2299], ["N", 0.1667, 0.6667, 0.2441], ["N", 0.3333, 1.0, 0.2441], ["N", 0.1667, 0.1667, 0.2441], ["N", 0.3333, 0.5, 0.2441], ["N", 0.5, 0.8333, 0.2441], ["N", 0.5, 0.3333, 0.2441], ["N", 0.6667, 0.6667, 0.2441], ["N", 0.8333, 1.0, 0.2441], ["N", 0.6667, 0.1667, 0.2441], ["N", 0.8333, 0.5, 0.2441], ["N", 0.0, 0.8333, 0.2441], ["N", 1.0, 0.3333, 0.2441], ["H", 0.3333, 1.0, 0.2667], ["H", 0.1667, 0.1667, 0.2667], ["H", 0.3333, 0.5, 0.2667], ["H", 0.5, 0.8333, 0.2667], ["H", 0.6667, 0.6667, 0.2667], ["H", 0.6667, 0.1667, 0.2667], ["H", 0.8333, 0.5, 0.2667], ["H", 0.0, 0.8333, 0.2667], ["H", 1.0, 0.3333, 0.2667], ["O", 0.5125, 0.0487, 0.7798], ["O", 0.2778, 0.3095, 0.9018], ["Lu", 0.1426, 0.5025, 0.8064], ["Lu", 0.4294, 0.0619, 0.6894], ["O", 0.9414, 0.5149, 0.836], ["Lu", 0.3257, 0.4741, 0.9354], ["Lu", 0.2194, 0.7, 0.9388], ["O", 0.7279, 0.4003, 0.7759], ["O", 0.0031, 0.0829, 0.7685], ["O", 0.6966, 0.909, 0.7841], ["N", 0.6587, 0.8059, 0.6631], ["Lu", 0.9131, 0.126, 0.8056], ["O", 0.8019, 0.6762, 0.8411], ["O", 0.8218, 0.2116, 0.658], ["O", 0.82, 0.7218, 0.7811], ["O", 0.8352, 0.6591, 0.9613], ["O", 0.3276, 0.1844, 0.7846], ["O", 0.5121, 0.4949, 0.6619], ["O", 0.0413, 0.5273, 0.96], ["Lu", 0.5213, 0.9104, 0.8113], ["O", 0.1809, 0.5151, 0.9094], ["O", 0.7103, 0.8542, 0.9605], ["O", 0.9384, 0.188, 0.8966], ["O", 0.0608, 0.0091, 0.9045], ["O", 0.402, 0.9604, 0.8419], ["Lu", 0.6827, 0.65, 0.6844], ["O", 0.8365, 0.6862, 0.9019], ["Lu", 0.7624, 0.3216, 0.8155], ["Lu", 0.0987, 0.5954, 0.8747], ["Lu", 0.3561, 0.9432, 0.8866], ["O", 0.1727, 0.8416, 0.9613], ["O", 0.9199, 0.0223, 0.8465], ["O", 0.6284, 0.3915, 0.9078], ["Lu", 0.4204, 0.6112, 0.753], ["Lu", 0.6218, 0.0079, 0.7437], ["O", 0.4964, 0.3783, 0.7294], ["O", 0.5924, 0.813, 0.8452], ["Lu", 0.7915, 0.0221, 0.6758], ["Lu", 0.9771, 0.7122, 0.8084], ["Lu", 0.7931, 0.3282, 0.6914], ["O", 0.7329, 0.121, 0.8275], ["O", 0.7461, 0.902, 0.9029], ["Lu", 0.662, 0.7031, 0.8138], ["Lu", 0.2746, 0.0205, 0.8195], ["O", 0.1234, 0.6383, 0.7216], ["Lu", 0.5587, 0.8466, 0.93], ["Lu", 0.1444, 0.4913, 0.6867], ["O", 0.6252, 0.3356, 0.8465], ["N", 0.6184, 0.1747, 0.718], ["Lu", 0.4544, 0.3138, 0.8747], ["Lu", 0.9768, 0.3594, 0.9278], ["Lu", 0.7817, 0.5054, 0.8722], ["Lu", 0.9294, 0.467, 0.7506], ["Lu", 0.657, 0.5671, 0.9326], ["Lu", 0.7462, 0.0389, 0.8703], ["Lu", 0.3547, 0.3497, 0.6921], ["Lu", 0.2519, 0.791, 0.7545], ["Lu", 0.1072, 0.1998, 0.8685], ["O", 0.9647, 0.3436, 0.7177], ["Lu", 0.0013, 0.8102, 0.934], ["N", 0.8049, 0.1823, 0.9536], ["Lu", 0.3381, 0.3562, 0.8091], ["O", 0.2985, 0.6487, 0.6593], ["O", 0.3881, 0.1256, 0.9114], ["O", 0.2844, 0.4794, 0.7186], ["Lu", 0.4972, 0.2064, 0.7533], ["O", 0.1816, 0.3443, 0.6633], ["O", 0.0317, 0.999, 0.9606], ["O", 0.1413, 0.2966, 0.9568], ["O", 0.9702, 0.0249, 0.6584], ["O", 0.0917, 0.8605, 0.8437], ["O", 0.8156, 0.5208, 0.7174], ["Lu", 0.831, 0.8759, 0.7472], ["O", 0.3808, 0.7762, 0.9011], ["O", 0.3593, 0.7208, 0.7861], ["O", 0.9789, 0.5061, 0.6637], ["O", 0.1623, 0.8609, 0.6648], ["O", 0.522, 0.5383, 0.7857], ["O", 0.1569, 0.8828, 0.7844], ["O", 0.138, 0.773, 0.9026], ["O", 0.0668, 0.6154, 0.7807], ["O", 0.4944, 0.9891, 0.9572], ["O", 0.5141, 0.6235, 0.913], ["O", 0.1132, 0.2988, 0.8277], ["Lu", 0.8849, 0.0402, 0.9351], ["O", 0.4465, 0.8153, 0.7294], ["Lu", 0.9253, 0.8552, 0.8692], ["Lu", 0.0027, 0.6986, 0.6934], ["N", 0.9962, 0.8686, 0.7201], ["O", 0.4621, 0.4874, 0.8482], ["O", 0.2412, 0.4268, 0.7765], ["O", 0.6361, 0.6907, 0.7296], ["N", 0.5269, 0.978, 0.6632], ["Lu", 0.6015, 0.1805, 0.9304], ["Lu", 0.096, 0.2861, 0.7436], ["Lu", 0.2319, 0.1536, 0.9338], ["O", 0.1798, 0.1824, 0.7187], ["O", 0.847, 0.6658, 0.6601], ["O", 0.2814, 0.184, 0.8465], ["O", 0.3748, 0.6704, 0.9608], ["N", 0.3412, 0.1711, 0.6663], ["N", 0.4608, 0.4013, 0.96], ["Lu", 0.471, 0.7859, 0.6827], ["O", 0.7915, 0.0138, 0.7213], ["Lu", 0.1204, 0.0232, 0.684], ["O", 0.94, 0.3186, 0.7838], ["Lu", 0.4318, 0.6445, 0.8697], ["Lu", 0.6735, 0.5356, 0.7521], ["Lu", 0.1539, 0.0249, 0.7522], ["O", 0.2489, 0.5998, 0.8461], ["O", 0.5891, 0.0452, 0.8983], ["O", 0.3205, 0.0071, 0.7317], ["O", 0.9083, 0.4456, 0.8956]]}, "definitions": "The barrier for holes is the channel's valence edge less the insulator's, and that for electrons is the insulator's conduction edge less the channel's. By our own rule, the glass's valence edge passes over one filled level for every 20 anions, which in oxides usually puts it 0.2 to 0.7 eV under the highest, and with nitrogen can put it further. Its conduction edge passes over up to as many empty levels that are spread over fewer than ten atoms.", "run_times": ["r²SCAN and HSE06 on the channel's crystal (4 atoms): 11 s on 16 vCPUs (Intel Xeon).", "melt, quench and vibrations of the glass with PET-MAD, 6 runs (102 atoms): 1,807 to 3,813 s each on 4 vCPUs (AMD EPYC).", "r²SCAN relaxation of the glass in the DFT code, 6 runs (102 atoms): 217 to 695 s each on 16 vCPUs (AMD EPYC).", "levels of the glass in the DFT code, once with HSE06 and twice with dielectric-dependent PBE0, 6 runs (102 atoms): 584 to 1,230 s each on 16 vCPUs (AMD EPYC, Intel Xeon).", "melt and quench of the insulator on the channel with PET-MAD, 10 runs (281 atoms): 1,352 to 1,628 s each on 16 vCPUs (AMD EPYC).", "r²SCAN relaxation of the stack in the DFT code, 10 runs (371 atoms): 505 to 1,163 s each on 16 vCPUs (AMD EPYC, Intel Xeon)."]}